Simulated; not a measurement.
{"subject": "A step of wet etching: the Si–Si bond of Si(OH)₃–SiH₃, attacked in water by peracetic acid, as an oxidant, with 3 further water molecules", "context": "The cluster is a free molecule that stands for one site of silicon, with no lattice to hold it. The etchant is met in mixtures of HF, H₂O₂ and acetic acid. Clusters and etchants are crossed systematically, so this needn't be a workable etch, and one step's rate isn't a film's etch rate.", "cluster_smiles": "O[Si:1](O)(O)[SiH3:2]", "etchant_smiles": "[OH:3][O:4]C(C)=O", "numbered_atoms": "1 is the centre, 2 leaves it, and 3 or an atom like it attacks, and parts from 4. Protons on N, O, S and halogens are free to move, so the names are of the starting forms.", "total_charge": 0, "method": {"search": "A learned potential (OrbMol-v2), with a correction for the solvent that we fitted to DFT, searched at random for the complexes, intermediates and saddles, with protons passing directly or by way of the other molecules. It kept only paths on which the named etchant breaks the named bond, though a water may bind the centre too, and which leave the cluster's other bonds whole. So an attack by another of the molecules, on another bond or on a capping group may be faster. Most of that search ran on a quicker network that we taught to copy the potential, which then refined the lowest. All structures are closed shells, so no path by way of radicals, or of the solid's own electrons and holes, was searched.", "structures_and_vibrations": "B3LYP-D4 in PySCF, in a C-PCM continuum of water with SMD's radii (but at least 2 Å for metals), then converged the lowest candidates, followed each saddle downhill to both its ends by relaxations in short steps, and gave the vibrations, by differences of its forces. Its basis is def2-SVP on H to F, and def2-TZVP on heavier atoms without the main groups' f functions, with diffuse functions on N, chalcogens and halogens. Every structure, vibration and energy here is from DFT or beyond. ", "energies": "Final energies are single points by PySCF, in the def2-TZVPD basis with density fitting, in SMD's continuum of water at 25 °C, with SMD18's radii for Br and I and at least 2 Å for each metal. Elements past Kr have def2's scalar-relativistic core potentials, and there is no other relativity, no spin–orbit coupling and no counterpoise correction. The second continuum is C-PCM, with 1.2 times the van der Waals radii (1.32 Å for H, and at least 2.4 Å for metals) and no surface tensions. The values in a vacuum are on the same structures. There most ions with two or more negative charges don't bind their last electrons, which only the basis holds in. CCSD(T) is a composite estimate of its basis limit in a vacuum, with ωB97M-V's solvation energy added: Hartree–Fock in quadruple zeta, MP2's correlation extrapolated from triple and quadruple zeta (both by PySCF), and Psi4's DLPNO-CCSD(T) less its local MP2 in triple zeta, with its normal cut-offs, but for a tight one on pairs and looser ones on triples. The bases are jun-cc-pV(n+d)Z for H, B to F and Al to Cl, cc-pwCVnZ for the d block, and aug-cc-pwCVnZ less its highest diffuse shell for the heavier p block, with core potentials from Cu on. The d block's outer cores and the heavier p block's d shells are correlated, and other cores are frozen. On 14 small reactions of ours, the local approximation was 0.014 eV (0.6% of their mean size) from canonical CCSD(T) on average, and at most 0.04 eV (3%), and bound every complex a little too weakly.", "charges_and_bond_orders": "Charges, Wiberg's bond orders (both in intrinsic atomic orbitals) and frontier levels are ωB97M-V's in SMD. Atoms are numbered by their lines in that point's own structure, and angles are in degrees.", "free_energies": "A free energy adds to each method's energy the zero-point and thermal terms of a rigid rotor and harmonic oscillator, with Grimme's free-rotor entropy for soft modes, at 1 mol/L. Each state is the lowest arrangement that was found for it, with no symmetry number or entropy of conformers, so values are for one bond. Changes of conformer and of hydrogen bonds, the moves of protons away from an intermediate's centre or within the reactants' and products' complexes, and a metal's uptake of water are all taken to be fast.", "barriers_and_rates": "The barrier is the largest rise in free energy along the path, from the separate reactants, their complex, or any intermediate that is reached before that rise's top. B3LYP-D4, with estimated thermal terms, judges which minima off the path are so reached. But where such a minimum seemed deep enough to raise the barrier, and its way in lay within about 30 kJ/mol of that top, ωB97M-V at 25 °C settles it for all methods. Every method's barrier is along the path that is lowest by ωB97M-V, which needn't be its own lowest. Rates are Eyring's, with no tunnelling or recrossing. The continuum is that of pure water at 25 °C at every temperature, which is a rough stand-in for a hot or concentrated bath, and its own entropy is counted in the energy. Bringing molecules together costs a gas's entropy here, so a barrier from the separate reactants probably grows too fast with temperature, by roughly 15 kJ/mol in 100 K, and these rates give no reliable activation energy."}, "known_errors": "These calculations missed their check against measurements, in every method. On 31 measured rates of molecules in water, ωB97M-V's barriers are 13 kJ/mol (17%) off on average, which is over a hundredfold in rate. It orders 49 of 53 clearly different pairs of molecules' rates rightly, but its differences are about as far off as the measured ones are large. Against 19 etch rates of Si, Ge and their compounds, each taken as one site's barrier, it's 27 kJ/mol (30%) off, and orders only 16 of 21 clear pairs rightly, so it doesn't predict selectivities. Its 22 activation energies are 30 kJ/mol (51%) too low on average. No molecule tested an oxidation, fluoride's attack on Si, or any bond of Si or Ge but Si–O, and nothing tested HfO₂, ZrO₂, a low-k film or any III–V compound but AlN. For Si–Si and Si–H bonds, ωB97M-V's barriers are 4 kJ/mol (5%) off on average against five etch rates of silicon, in baths with no oxidant. In our oxidations by peroxides, ωB97M-V is on average 14 kJ/mol (about 12% of the barrier) above CCSD(T) at 100 highest saddles whose O–O is over 1.7 Å, by up to 49, but on average level with it at 292 shorter ones. So a barrier with a long O–O is probably too high, and its choice between two mechanisms with unlike O–O lengths is unreliable. The products' complex is the lowest oxidised form that was found, which may lie further steps beyond the last saddle. In our own tests, three new searches in place of the one, with an earlier and less thorough way of following them up, moved 102 barriers by 4 kJ/mol (6%) on average, 13 of them by over 10, and by at most 26. Converging and vibrating the structures again in a triple-zeta basis on every atom moved 21 smaller cases' barriers by 1.2 kJ/mol (1.4%) on average, and by at most 4. The forces leave out the grid's response. Adding it, on a finer grid, moved 34 structures' free energies by 0.3 kJ/mol on average (0.4% of a typical barrier), and by at most 3.", "separate_reactants": {"about": "The zero of every level is the cluster alone at 1 mol/L, and the etchant together with its waters at 1 mol/L, each in the continuum.", "cluster": {"centre": "Si2", "centre's_charge": 1.56, "centre's_neighbours": [{"atoms": "Si2–Si5", "group": "SiH₃, which leaves", "length_ang": 2.341, "bond_order": 0.9, "charge": 0.3}, {"atoms": "Si2–O1", "group": "OH", "length_ang": 1.649, "bond_order": 0.74, "charge": -0.91, "hydrogen_bonds_accepted": 0, "angle_from_the_leaving_atom": 114}, {"atoms": "Si2–O3", "group": "OH", "length_ang": 1.648, "bond_order": 0.76, "charge": -0.91, "hydrogen_bonds_accepted": 0, "angle_from_the_leaving_atom": 105}, {"atoms": "Si2–O4", "group": "OH", "length_ang": 1.649, "bond_order": 0.74, "charge": -0.91, "hydrogen_bonds_accepted": 0, "angle_from_the_leaving_atom": 114}], "highest_filled_eV": -10.131, "lowest_empty_eV": 0.69}, "etchant_with_its_waters": {"molecules": "C₂H₄O₃ + 3 H₂O", "highest_filled_eV": -11.032}}, "mechanism": "oxidation in several steps", "lowest_path_found": [{"point": "the reactants' complex", "molecules": "Si₂H₆O₃ + C₂H₄O₃ + 3 H₂O", "free_energy_at_25_C_kJ_per_mol": {"ωB97M-V": 14.1, "PBE0-D3(BJ)": 11.4, "r²SCAN-D4": 9.7, "LC-ωPBE-D3(BJ)": 15.6, "CCSD(T)": 14.7, "ωB97M-V in C-PCM": 19.8}, "energy_without_thermal_terms_by_ωB97M-V_kJ_per_mol": -44.8, "centre": "Si2", "centre's_charge": 1.54, "centre's_neighbours": [{"atoms": "Si2–Si5", "group": "SiH₃, which leaves", "length_ang": 2.343, "bond_order": 0.9, "charge": 0.3}, {"atoms": "Si2–O1", "group": "OH", "length_ang": 1.63, "bond_order": 0.81, "charge": -0.93, "hydrogen_bonds_accepted": 0, "angle_from_the_leaving_atom": 109}, {"atoms": "Si2–O3", "group": "OH", "length_ang": 1.647, "bond_order": 0.74, "charge": -0.94, "hydrogen_bonds_accepted": 0, "angle_from_the_leaving_atom": 111}, {"atoms": "Si2–O4", "group": "OH", "length_ang": 1.663, "bond_order": 0.7, "charge": -0.9, "hydrogen_bonds_accepted": 1, "angle_from_the_leaving_atom": 110}], "imaginary_modes_counted_as_real_per_cm": ["11i"]}, {"point": "saddle 1", "what": "Between the two ends of its descents, Si2–O6 forms.", "unstable_mode_per_cm": "112i", "that_mode_mostly_changes": ["Si2–O6"], "free_energy_at_25_C_kJ_per_mol": {"ωB97M-V": 83.9, "PBE0-D3(BJ)": 82.4, "r²SCAN-D4": 75.1, "LC-ωPBE-D3(BJ)": 86.6, "CCSD(T)": 94.6, "ωB97M-V in C-PCM": 87.0}, "energy_without_thermal_terms_by_ωB97M-V_kJ_per_mol": 17.6, "centre": "Si2", "centre's_charge": 1.51, "centre's_neighbours": [{"atoms": "Si2–Si5", "group": "SiH₃, which leaves", "length_ang": 2.339, "bond_order": 0.9, "charge": 0.31}, {"atoms": "Si2–O1", "group": "OH", "length_ang": 1.661, "bond_order": 0.73, "charge": -0.92, "hydrogen_bonds_accepted": 0, "angle_from_the_leaving_atom": 121}, {"atoms": "Si2–O3", "group": "OH", "length_ang": 1.69, "bond_order": 0.65, "charge": -0.86, "hydrogen_bonds_accepted": 1, "angle_from_the_leaving_atom": 116}, {"atoms": "Si2–O4", "group": "OH", "length_ang": 1.683, "bond_order": 0.7, "charge": -0.93, "hydrogen_bonds_accepted": 0, "angle_from_the_leaving_atom": 99}, {"atoms": "Si2–O6", "group": "O(O)", "length_ang": 2.361, "bond_order": 0.19, "charge": -0.55, "hydrogen_bonds_accepted": 1, "angle_from_the_leaving_atom": 85}]}, {"point": "intermediate 1", "what": "an adduct", "molecules": "Si₂C₂H₉O₆⁻ + H₃O⁺ + 2 H₂O", "free_energy_at_25_C_kJ_per_mol": {"ωB97M-V": 63.2, "PBE0-D3(BJ)": 56.9, "r²SCAN-D4": 43.3, "LC-ωPBE-D3(BJ)": 68.6, "CCSD(T)": 68.1, "ωB97M-V in C-PCM": 67.4}, "energy_without_thermal_terms_by_ωB97M-V_kJ_per_mol": -8.0, "centre": "Si2", "centre's_charge": 1.52, "centre's_neighbours": [{"atoms": "Si2–Si5", "group": "SiH₃, which leaves", "length_ang": 2.376, "bond_order": 0.83, "charge": 0.28}, {"atoms": "Si2–O1", "group": "OH", "length_ang": 1.687, "bond_order": 0.68, "charge": -0.88, "hydrogen_bonds_accepted": 1, "angle_from_the_leaving_atom": 121}, {"atoms": "Si2–O3", "group": "OH", "length_ang": 1.775, "bond_order": 0.53, "charge": -0.85, "hydrogen_bonds_accepted": 1, "angle_from_the_leaving_atom": 93}, {"atoms": "Si2–O4", "group": "OH", "length_ang": 1.689, "bond_order": 0.68, "charge": -0.87, "hydrogen_bonds_accepted": 1, "angle_from_the_leaving_atom": 124}, {"atoms": "Si2–O6", "group": "O(O)", "length_ang": 1.848, "bond_order": 0.49, "charge": -0.55, "hydrogen_bonds_accepted": 0, "angle_from_the_leaving_atom": 80}]}, {"point": "saddle 2", "what": "Between the two ends of its descents, Si5–O6 forms, Si2–Si5 breaks and O6–O7 breaks.", "unstable_mode_per_cm": "376i", "that_mode_mostly_changes": ["O6–O7", "Si5–O6"], "free_energy_at_25_C_kJ_per_mol": {"ωB97M-V": 76.9, "PBE0-D3(BJ)": 63.0, "r²SCAN-D4": 36.1, "LC-ωPBE-D3(BJ)": 92.2, "CCSD(T)": 76.3, "ωB97M-V in C-PCM": 80.9}, "energy_without_thermal_terms_by_ωB97M-V_kJ_per_mol": 7.0, "centre": "Si2", "centre's_charge": 1.57, "centre's_neighbours": [{"atoms": "Si2–Si5", "group": "SiH₃, which leaves", "length_ang": 2.427, "bond_order": 0.72, "charge": 0.31}, {"atoms": "Si2–O1", "group": "OH", "length_ang": 1.681, "bond_order": 0.68, "charge": -0.89, "hydrogen_bonds_accepted": 1, "angle_from_the_leaving_atom": 118}, {"atoms": "Si2–O3", "group": "OH", "length_ang": 1.75, "bond_order": 0.56, "charge": -0.86, "hydrogen_bonds_accepted": 1, "angle_from_the_leaving_atom": 93}, {"atoms": "Si2–O4", "group": "OH", "length_ang": 1.688, "bond_order": 0.68, "charge": -0.87, "hydrogen_bonds_accepted": 1, "angle_from_the_leaving_atom": 128}, {"atoms": "Si2–O6", "group": "O(O)", "length_ang": 1.779, "bond_order": 0.57, "charge": -0.56, "hydrogen_bonds_accepted": 0, "angle_from_the_leaving_atom": 72}], "other_changing_bonds": [{"atoms": "Si5–O6", "length_ang": 2.513, "bond_order": 0.15}, {"atoms": "O6–O7", "length_ang": 1.591, "bond_order": 0.77}]}, {"point": "the products' complex", "molecules": "Si₂H₆O₄ + C₂H₄O₂ + 3 H₂O", "free_energy_at_25_C_kJ_per_mol": {"ωB97M-V": -541.2, "PBE0-D3(BJ)": -519.8, "r²SCAN-D4": -529.9, "LC-ωPBE-D3(BJ)": -529.5, "CCSD(T)": -546.9, "ωB97M-V in C-PCM": -539.1}, "energy_without_thermal_terms_by_ωB97M-V_kJ_per_mol": -605.9, "centre": "Si2", "centre's_charge": 1.93, "centre's_neighbours": [{"atoms": "Si2–Si5", "group": "SiH₃(O), which leaves", "length_ang": 3.14, "bond_order": 0, "charge": 1.05}, {"atoms": "Si2–O1", "group": "OH", "length_ang": 1.647, "bond_order": 0.72, "charge": -0.91, "hydrogen_bonds_accepted": 1}, {"atoms": "Si2–O3", "group": "OH", "length_ang": 1.632, "bond_order": 0.77, "charge": -0.94, "hydrogen_bonds_accepted": 0}, {"atoms": "Si2–O4", "group": "OH", "length_ang": 1.627, "bond_order": 0.78, "charge": -0.94, "hydrogen_bonds_accepted": 0}, {"atoms": "Si2–O6", "group": "O(Si)", "length_ang": 1.624, "bond_order": 0.72, "charge": -1.02, "hydrogen_bonds_accepted": 0}], "imaginary_modes_counted_as_real_per_cm": ["15i"]}], "barrier": {"at_25_C_kJ_per_mol": {"ωB97M-V": 83.9, "PBE0-D3(BJ)": 82.4, "r²SCAN-D4": 75.1, "LC-ωPBE-D3(BJ)": 92.2, "CCSD(T)": 94.6, "ωB97M-V in C-PCM": 87.0}, "range_over_the_methods_kJ_per_mol": 19.5, "that_range_as_percent_of_ωB97M-V's_barrier": 23, "by_ωB97M-V_it_runs": "from the separate reactants to saddle 1", "its_parts_by_ωB97M-V_kJ_per_mol": {"energy_in_a_vacuum": -2.5, "the_continuum": 20.1, "zero_point_energy": 8.7, "thermal_enthalpy": -4.2, "minus_T_times_entropy": 61.8}, "the_same_rise_by_the_structures'_B3LYP-D4_kJ_per_mol": 77.4}, "rates": [{"celsius": 25, "barrier_by_ωB97M-V_kJ_per_mol": 83.9, "log10_of_the_rate_per_second_with_1_mol_per_L_of_etchant": {"ωB97M-V": -1.9, "PBE0-D3(BJ)": -1.6, "r²SCAN-D4": -0.4, "LC-ωPBE-D3(BJ)": -3.4, "CCSD(T)": -3.8, "ωB97M-V in C-PCM": -2.4}, "log10_of_the_dilute_rate_constant_from_the_separate_reactants_by_ωB97M-V_L_per_mol_s": -1.9}, {"celsius": 80, "barrier_by_ωB97M-V_kJ_per_mol": 95.5, "log10_of_the_rate_per_second_with_1_mol_per_L_of_etchant": {"ωB97M-V": -1.3, "PBE0-D3(BJ)": -1.0, "r²SCAN-D4": 0.1, "LC-ωPBE-D3(BJ)": -2.6, "CCSD(T)": -2.8, "ωB97M-V in C-PCM": -1.7}}], "net_reaction": {"about": "That bond's reaction with the neutral reagent, between separate molecules in the continuum with no explicit water, each at 1 mol/L but for water, which is pure. The path's own products may differ from these, as by taking up water. Against eight measured equilibria, ωB97M-V's net reactions are 28 kJ/mol (109%) too favourable for the four in which HF replaces a borate's OH, and 6 (47%) off on average for the rest.", "smiles": "CC(=O)OO + O[Si](O)(O)[SiH3] >> CC(=O)O + O[Si](O)(O)O[SiH3]", "free_energy_at_25_C_kJ_per_mol": {"ωB97M-V": -550.3, "PBE0-D3(BJ)": -522.1, "r²SCAN-D4": -530.3, "LC-ωPBE-D3(BJ)": -539.9, "CCSD(T)": -558.4, "ωB97M-V in C-PCM": -550.5}, "energy_without_thermal_terms_by_ωB97M-V_kJ_per_mol": -557.7}, "other_saddles_or_held_points": {"about": "These are the structures' own B3LYP-D4 energies, with no thermal terms, above the reactants' complex. None is on the paths above.", "list": [{"between": ["the products' complex", "an adduct"], "is_a_saddle": true, "energy_kJ_per_mol": 51.3, "changing_bonds_ang": ["Si–Si 2.44", "O–H 1.03", "Si–O 2.47", "O–O 1.64", "O–H 1.54"]}, {"between": ["the reactants' complex", "the products' complex"], "is_a_saddle": true, "energy_kJ_per_mol": 70.1, "changing_bonds_ang": ["Si–Si 2.43", "Si–O 1.83", "Si–O 2.61", "O–O 1.60"]}, {"between": ["the reactants' complex", "an adduct"], "is_a_saddle": true, "energy_kJ_per_mol": 82.5, "changing_bonds_ang": ["O–H 1.09", "Si–O 2.34", "O–H 1.37"]}]}, "starts_in_the_search": 7922, "series": ["Si–SiH₃, with OH or SiH₃ on the centre, in which what changes is the number of SiH₃ groups on the centre", "Si–SiH₃, with H or OH on the centre, in which what changes is the number of OH groups on the centre", "Si–SiH₃, with OH or F on the centre, in which what changes is the number of F groups on the centre", "M(OH)₃–M′H₃, in which what changes is the elements M and M′", "Si(OH)₃ bound to a larger piece of Si or SiGe, in which what changes is the group that leaves", "Si(OH)₃ bound to a substituted Si, in which what changes is the group that leaves", "Si(OH)₃ bound to a dopant, in which what changes is the group that leaves", "Si(OH)₃–SiH₃ with each etchant"], "structures_ang": {"the separate cluster": ["O -1.732 -1.015 0.006", "Si -0.203 -0.495 -0.323", "O 0.936 -1.598 0.124", "O -0.298 -0.325 -1.960", "Si 0.374 1.481 0.791", "H -1.951 -1.254 0.920", "H 0.886 -2.505 -0.220", "H 0.492 -0.037 -2.441", "H 0.319 1.281 2.263", "H -0.574 2.564 0.421", "H 1.750 1.904 0.418"], "the reactants' complex": ["O 0.178 1.247 2.627", "Si 0.456 -0.108 1.765", "O -0.949 -0.581 1.050", "O 1.578 0.250 0.590", "Si 1.282 -1.767 3.198", "O 0.956 2.045 -1.259", "O 0.074 1.191 -1.993", "C -1.233 1.427 -1.739", "C -2.099 0.528 -2.566", "O -1.626 2.258 -0.947", "O 2.049 -1.817 -1.021", "O -0.666 -2.387 -1.006", "O -0.471 3.468 1.275", "H -0.914 -3.302 -0.796", "H -0.901 -1.240 0.316", "H 1.836 -0.503 -0.019", "H 1.537 -3.013 2.426", "H 0.303 -2.081 4.273", "H 2.559 -1.348 3.837", "H 1.245 1.428 -0.518", "H -2.769 1.156 -3.174", "H -1.509 -0.131 -3.214", "H -2.718 -0.072 -1.882", "H 1.112 -2.097 -1.147", "H 2.355 -1.546 -1.900", "H -0.062 2.090 2.148", "H -1.168 -2.167 -1.807", "H -0.768 3.102 0.412", "H 0.332 3.971 1.070"], "saddle 1": ["O -1.014 0.979 2.612", "Si -1.863 0.610 1.233", "O -1.834 -1.035 0.852", "O -3.434 0.799 1.805", "Si -1.947 2.086 -0.580", "O 0.354 0.218 0.524", "O 1.022 1.262 -0.190", "C 1.379 0.925 -1.423", "C 2.076 2.041 -2.138", "O 1.149 -0.173 -1.923", "O -0.370 -2.080 -1.001", "O 2.189 -1.400 1.529", "O 1.205 -3.574 0.319", "H -0.059 0.888 2.457", "H -2.664 -1.508 1.024", "H -3.632 0.448 2.687", "H -1.394 1.491 -1.823", "H -3.362 2.459 -0.856", "H -1.205 3.341 -0.289", "H -0.970 -1.684 -0.277", "H 2.270 2.893 -1.476", "H 3.020 1.660 -2.556", "H 1.438 2.360 -2.976", "H 0.215 -1.305 -1.302", "H 0.264 -2.743 -0.516", "H 2.105 -1.368 2.493", "H 1.507 -0.750 1.180", "H 1.659 -2.846 0.830", "H 1.895 -3.993 -0.218"], "intermediate 1": ["O -0.065 -0.351 1.392", "Si 0.542 0.922 0.466", "O 2.222 0.369 0.614", "O 0.624 0.614 -1.192", "Si 1.018 3.024 1.467", "O -1.105 1.745 0.308", "O -2.110 1.126 -0.576", "C -2.964 0.307 0.054", "C -4.067 -0.135 -0.862", "O -2.849 -0.017 1.225", "O 0.736 -2.916 1.046", "O 2.764 -1.939 -0.200", "O 1.881 -1.374 -2.553", "H -1.026 -0.275 1.559", "H 2.601 0.485 1.497", "H -0.183 0.841 -1.678", "H -0.090 3.652 2.235", "H 1.425 3.995 0.411", "H 2.176 2.904 2.401", "H 2.604 -0.960 0.164", "H -3.832 0.064 -1.915", "H -4.976 0.423 -0.585", "H -4.256 -1.205 -0.702", "H 0.356 -2.009 1.199", "H 0.094 -3.374 0.482", "H 1.422 -0.589 -2.154", "H 2.007 -2.467 0.243", "H 2.539 -1.009 -3.165", "H 2.512 -1.851 -1.185"], "saddle 2": ["O -0.063 -0.439 1.307", "Si 0.545 0.838 0.399", "O 2.229 0.403 0.585", "O 0.639 0.491 -1.251", "Si 0.847 2.988 1.482", "O -0.972 1.756 0.263", "O -2.163 1.206 -0.637", "C -2.988 0.395 0.004", "C -4.215 0.085 -0.812", "O -2.791 -0.046 1.131", "O 0.901 -2.953 1.095", "O 2.887 -1.936 -0.161", "O 1.999 -1.477 -2.521", "H -1.035 -0.373 1.429", "H 2.604 0.586 1.460", "H -0.171 0.700 -1.739", "H -0.246 3.497 2.350", "H 1.145 4.035 0.466", "H 2.059 2.888 2.353", "H 2.705 -0.970 0.172", "H -4.073 0.313 -1.876", "H -5.039 0.705 -0.421", "H -4.481 -0.972 -0.674", "H 0.455 -2.069 1.197", "H 0.302 -3.485 0.548", "H 1.496 -0.701 -2.158", "H 2.143 -2.477 0.299", "H 2.648 -1.104 -3.139", "H 2.631 -1.880 -1.152"], "the products' complex": ["O 0.050 1.343 0.337", "Si 0.634 1.165 -1.193", "O 0.258 -0.306 -1.792", "O 2.249 1.348 -1.254", "Si -1.368 2.975 -2.798", "O -0.025 2.361 -2.072", "O -0.769 -1.957 1.872", "C 0.516 -1.736 2.039", "C 1.307 -2.954 2.402", "O 1.027 -0.620 1.895", "O -2.345 -0.999 -1.584", "O 3.485 -0.155 0.642", "O -2.261 0.034 0.987", "H 2.728 -0.382 1.225", "H -0.694 -0.591 -1.753", "H 2.778 0.824 -0.595", "H -2.076 1.905 -3.543", "H -2.276 3.542 -1.773", "H -0.939 4.040 -3.732", "H -1.292 -1.140 1.589", "H 2.331 -2.679 2.682", "H 1.332 -3.626 1.529", "H 0.813 -3.496 3.221", "H -2.881 -0.458 -2.184", "H -2.521 -0.638 -0.686", "H 0.389 0.680 0.992", "H 4.094 0.349 1.203", "H -2.929 0.426 1.571", "H -1.614 0.745 0.774"]}, "run_times": ["search by a learned potential (OrbMol-v2) plus a model of solvation (29 atoms): 841 s on 32 vCPUs (AMD EPYC).", "convergence of saddles, with the descents to their ends, by B3LYP-D4 in C-PCM water, in PySCF, 5 runs (29 atoms): 561 to 1,095 s each on 8 vCPUs (AMD EPYC).", "relaxation of the lowest candidates by B3LYP-D4 in C-PCM water, in PySCF, 3 runs (29 atoms): 470 to 763 s each on 8 vCPUs (AMD EPYC).", "vibrations by B3LYP-D4 in C-PCM water, in PySCF, 5 runs (29 atoms): 576 to 909 s each on 32 vCPUs (AMD EPYC, Intel Xeon).", "search by a learned potential (OrbMol-v2) plus a model of solvation, 3 runs (11 to 18 atoms): 36 to 634 s each on 16 vCPUs (AMD EPYC).", "relaxation of the lowest candidates by B3LYP-D4 in C-PCM water, in PySCF, 5 runs (8 to 18 atoms): 30 to 246 s each on 4 vCPUs (AMD EPYC).", "vibrations by B3LYP-D4 in C-PCM water, in PySCF, 4 runs (8 to 12 atoms): 50 to 177 s each on 4 vCPUs (AMD EPYC).", "vibrations by B3LYP-D4 in C-PCM water, in PySCF (18 atoms): 214 s on 16 vCPUs (AMD EPYC).", "search by a learned potential (OrbMol-v2) plus a model of solvation, 2 runs (8 to 9 atoms): 22 to 279 s each on 4 vCPUs (AMD EPYC).", "def2-TZVPD single points in PySCF, in four functionals in SMD water, and in ωB97M-V also in C-PCM and a vacuum, 5 runs (29 atoms): 572 to 968 s each on 8 vCPUs (AMD EPYC, Intel Xeon).", "def2-TZVPD single points in PySCF, in four functionals in SMD water, and in ωB97M-V also in C-PCM and a vacuum, 5 runs (8 to 18 atoms): 44 to 325 s each on 4 vCPUs (AMD EPYC, Intel Xeon)."]}